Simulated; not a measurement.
{"reaction": "HfCl3(NiPr2) → HfCl3(NHiPr) + propene", "what": "Loss of an alkene from NiPr2 in trichloro(diisopropylamido)hafnium, in the gas", "ligands": {"NiPr2": "diisopropylamido", "NHiPr": "isopropylamido"}, "about": "Each species is calculated as one uncharged molecule in vacuum, in its lowest form found, whatever its form in a real solid, liquid or vapour. Molecules are chosen to fill series, and some have never been made.", "series": ["Loss of an alkene from NiPr2 in MCl3(NiPr2), in the gas", "Loss of an alkene from X in HfCl3X, in the gas", "Loss of an alkene from NiPr2 in Hf(NiPr2)Z3, in the gas"], "method": {"program": "The DFT code, in Gaussian basis sets, with all electrons and scalar relativity (X2C).", "structures": "Shapes, conformers and spins were searched with the learned potential OrbMol-v2. The lowest few of each spin were then relaxed in PBE0-D3(BJ), which also gave the harmonic vibrations. That used x2c-TZVPPall on C and H, and the energies' basis on other atoms.", "energies": "Single points on those structures, each with a search for lower electronic states, in x2c-TZVPPall (quadruple zeta from K on) with added diffuse functions, and with no counterpoise correction. Open shells are unrestricted, and so is a singlet where that lowers it. Each species has the spin that is lowest in ωB97M-V, which is the main method. ωB97M(2) is a double hybrid.", "CCSD(T)": "On restricted Hartree–Fock orbitals, in x2c-TZVPPall, plus MP2's change on going to x2c-QZVPPall with added diffuse functions. Hf to Hg instead have cc-pwCVTZ-PP and cc-pwCVQZ-PP, with core potentials. The valence is correlated, with any shells just under it, and the rest is frozen. It isn't extrapolated to a complete basis.", "thermal_terms": "An ideal gas at 1 bar, of rigid rotors with PBE0-D3(BJ)'s unscaled harmonic vibrations. The entropy of modes under about 100 cm⁻¹ is damped by Grimme's formula. Only one conformer counts, so entropies and free energies of floppy molecules are rough. All the methods share these terms, and the spin–orbit shift.", "charges_and_bond_orders": "Intrinsic charges and spin populations come from the DFT code's own form of intrinsic atomic orbitals, and bond orders are Wiberg–Mayer indices in similar orbitals.", "spin_orbit_coupling": "Its shift is that of self-consistent two-component PBE0, in a triple-zeta basis with spin–orbit core potentials on heavy atoms. A light degenerate radical has its first-order lowering instead, and a free F, Cl or Br atom has its hydride's shift plus that lowering (an atom's from the DFT code's built-in PBE atom)."}, "check_against_measurements": "This kind of step is unchecked, as the check had no such case. On 16 measured enthalpies of reductive elimination (of H2, CH4, SiH4 or a halogen, mostly from groups 13 and 14), ωB97M-V is off by a mean of 11 kJ/mol (3.7%), and passes the marks that were set beforehand.", "check_of_the_search": "Of 139 random reactions that were searched again, with 2.5 times the effort and other random starts, 0 of 263 species and 2 of 32 saddles came out over 4 kJ/mol lower. The largest fall in a barrier was 41 kJ/mol (13%). The reaction enthalpies moved by a mean of 0.1 kJ/mol (0.04%). That leaves out 1 whose repeat hadn't ended.", "products_less_reactants": {"enthalpy_at_298_K_kJ_per_mol": {"ωB97M-V": 77.3, "PBE0-D3(BJ)": 85.6, "r²SCAN-D4": 76.2, "ωB97M(2)": 84.1, "CCSD(T)": 78.8}, "agreement": "The 5 values agree on its sign. They span 9 kJ/mol, or 12% of ωB97M-V's.", "its_parts_kJ_per_mol": {"ωB97M-V electronic energy": 87.9, "spin–orbit shift": 0.0, "PBE0-D3(BJ) zero-point energy": -13.4, "heating to 298 K": 2.8}, "PBE0-D3(BJ)_entropy_at_298_K_J_per_mol_K": 197, "ωB97M-V_Gibbs_energy_at_1_bar_kJ_per_mol": {"298 K": 19, "500 K": -22, "700 K": -62}, "D3(BJ)_dispersion's_part_of_PBE0's_value_kJ_per_mol": 25.1}, "barrier": {"path": "One step, in the reactant's spin, in which a hydrogen moves from the alkyl group's second carbon to the ligand's donor atom, whose bond to that group breaks. No other mechanism was searched, and one may be faster.", "search": "It's the lowest found in 24 tries with the learned potential OrbMol-v2, refined in PBE0-D3(BJ). It was followed downhill to both sides in PBE0-D3(BJ) too.", "check_against_measurements": "This kind of step is unchecked, as the check had no such case. A check on 9 measured activation energies (of β-hydride elimination from alkyls of B, Al and Ga, and of the decay of SiH4, Si2H6 and GeH4) missed its marks, as only 5 gave a saddle in PBE0. With ωB97M-V added for such saddles, 9 of the same cases give one, and ωB97M-V is off by a mean of 10 kJ/mol (6.3%), and most on Si2H6, whose saddle lies under its products. Its changes between like molecules are 83% off, and too few are clear for a verdict.", "from_the_separate_reactants_to_the_saddle_without_tunnelling": {"enthalpy_at_298_K_kJ_per_mol": {"ωB97M-V": 283.5, "PBE0-D3(BJ)": 272.4, "r²SCAN-D4": 251.4, "ωB97M(2)": 281.5, "CCSD(T)": 283.7}, "agreement": "The 5 values agree on its sign. They span 32 kJ/mol, or 11% of ωB97M-V's.", "its_parts_kJ_per_mol": {"ωB97M-V electronic energy": 304.2, "spin–orbit shift": 0.0, "PBE0-D3(BJ) zero-point energy": -22.4, "heating to 298 K": 1.6}, "PBE0-D3(BJ)_entropy_at_298_K_J_per_mol_K": 18, "ωB97M-V_Gibbs_energy_at_1_bar_kJ_per_mol": {"298 K": 278, "500 K": 275, "700 K": 272}, "D3(BJ)_dispersion's_part_of_PBE0's_value_kJ_per_mol": 0.4}, "saddle_in_PBE0-D3(BJ)": {"imaginary_wavenumber_cm⁻¹": 1262, "breaking": [{"bond": "C–H", "length_Å": 1.222, "order": 0.57}, {"bond": "N–C", "length_Å": 2.521, "order": 0.23}], "forming": [{"bond": "N–H", "length_Å": 1.644, "order": 0.19}], "moving_hydrogen's_intrinsic_charge_e": 0.29, "centre's_intrinsic_charge_e": 1.17, "atoms_Å": "Hf 0.000 0.000 0.000; Cl -1.674 -1.645 0.046; Cl 2.167 -0.915 -0.241; Cl -0.304 1.683 -1.641; C -1.593 0.985 3.444; C -0.115 0.973 3.065; C 0.605 -0.194 3.728; N 0.033 0.937 1.643; C 1.872 2.577 1.109; C 2.825 2.238 2.164; C 0.835 3.518 1.208; H -1.714 1.040 4.528; H -2.100 1.839 2.992; H -2.076 0.074 3.084; H 0.318 1.912 3.459; H 0.135 -1.134 3.430; H 1.653 -0.234 3.427; H 0.561 -0.118 4.817; H 2.043 2.122 0.137; H 3.151 1.201 2.096; H 3.709 2.869 1.986; H 2.452 2.473 3.160; H 0.098 2.550 1.332; H 0.790 4.129 2.103; H 0.495 3.976 0.284"}}, "rates": {"method": "Transition-state theory for this one path, with no tunnelling or recrossing. It's capped where the step or its reverse would outrun the collisions of hard spheres 5 Å across. It's the forward rate alone, in the high-pressure limit, so a small molecule at a reactor's pressure can be far slower, and a surface far faster. The rates aren't checked against measurements, and an error of 10 kJ/mol changes one 8-fold at 300 °C. The methods share their entropies, whose error can be tenfold too, and isn't in the spread.", "200 °C": {"log10_of_the_rate_per_s": {"ωB97M-V": -17.4, "PBE0-D3(BJ)": -16.2, "r²SCAN-D4": -13.9, "ωB97M(2)": -17.2, "CCSD(T)": -17.4}, "spread_across_methods_in_powers_of_ten": 3.6, "in_ωB97M-V": {"set_by": "the saddle", "ΔH_kJ_per_mol": 284, "log10_of_the_prefactor_of_exp(−ΔH/RT)_per_s": 14.0}}, "300 °C": {"log10_of_the_rate_per_s": {"ωB97M-V": -11.9, "PBE0-D3(BJ)": -10.9, "r²SCAN-D4": -9.0, "ωB97M(2)": -11.7, "CCSD(T)": -11.9}, "spread_across_methods_in_powers_of_ten": 2.9, "in_ωB97M-V": {"set_by": "the saddle", "ΔH_kJ_per_mol": 285, "log10_of_the_prefactor_of_exp(−ΔH/RT)_per_s": 14.1}}, "400 °C": {"log10_of_the_rate_per_s": {"ωB97M-V": -8.0, "PBE0-D3(BJ)": -7.1, "r²SCAN-D4": -5.5, "ωB97M(2)": -7.8, "CCSD(T)": -8.0}, "spread_across_methods_in_powers_of_ten": 2.5, "in_ωB97M-V": {"set_by": "the saddle", "ΔH_kJ_per_mol": 285, "log10_of_the_prefactor_of_exp(−ΔH/RT)_per_s": 14.1}}}, "species": [{"species": "HfCl3(NiPr2)", "name": "trichloro(diisopropylamido)hafnium", "formula": "C6H14Cl3HfN", "spin": "singlet", "starts_relaxed": {"by the learned potential": 32, "by DFT, until clearly higher": 1}, "in_PBE0-D3(BJ)": {"bonds_to_the_centre": [{"ligand": "Cl", "count": 1, "distances_Å": {"Hf–Cl": 2.325}, "bond_order": 1.04, "relaxed_force_constant_N_per_m": 240, "ligand's_intrinsic_charge_e": -0.33}, {"ligand": "Cl", "count": 2, "distances_Å": {"Hf–Cl": 2.341}, "bond_order": 0.96, "relaxed_force_constant_N_per_m": 228, "ligand's_intrinsic_charge_e": -0.38}, {"ligand": "NiPr2", "count": 1, "distances_Å": {"Hf–N": 1.965}, "bond_order": 1.13, "relaxed_force_constant_N_per_m": 387, "ligand's_intrinsic_charge_e": -0.15}], "angles_degrees": {"Cl–Hf–Cl": [111], "Cl–Hf–N": [108]}, "centre's_charge_e": {"intrinsic": 1.23, "Bader": 2.41}, "dipole_moment_D": 3.96, "highest_filled_level_eV": -7.14, "orbital_gap_eV": 5.81, "zero_point_energy_kJ_per_mol": 520.4, "entropy_at_298_K_J_per_mol_K": 540, "strongest_harmonic_infrared_bands_[cm⁻¹,km/mol]": [[372, 86], [380, 60], [1232, 90], [2876, 55], [3133, 78]], "atoms_Å": "Hf 0.000 0.000 0.000; Cl -1.389 -1.815 0.429; Cl 2.130 -0.709 -0.666; Cl -0.947 1.421 -1.600; C -1.790 1.072 3.102; C -0.275 0.943 3.043; C 0.202 -0.338 3.709; N 0.203 1.024 1.665; C 1.083 2.147 1.316; C 2.411 2.096 2.056; C 0.387 3.493 1.444; H -2.138 1.060 4.136; H -2.120 2.000 2.635; H -2.264 0.238 2.578; H 0.155 1.787 3.592; H -0.216 -1.211 3.203; H 1.290 -0.413 3.676; H -0.116 -0.372 4.753; H 1.331 2.033 0.238; H 2.912 1.143 1.882; H 3.067 2.900 1.719; H 2.261 2.219 3.131; H 0.122 3.695 2.484; H 1.044 4.297 1.108; H -0.523 3.515 0.844"}}, {"species": "HfCl3(NHiPr)", "name": "trichloro(isopropylamido)hafnium", "formula": "C3H8Cl3HfN", "spin": "singlet", "starts_relaxed": {"by the learned potential": 24, "by DFT, until clearly higher": 2}, "in_PBE0-D3(BJ)": {"bonds_to_the_centre": [{"ligand": "Cl", "count": 1, "distances_Å": {"Hf–Cl": 2.321}, "bond_order": 1.05, "relaxed_force_constant_N_per_m": 245, "ligand's_intrinsic_charge_e": -0.34}, {"ligand": "Cl", "count": 2, "distances_Å": {"Hf–Cl": 2.332}, "bond_order": 0.99, "relaxed_force_constant_N_per_m": 236, "ligand's_intrinsic_charge_e": -0.37}, {"ligand": "NHiPr", "count": 1, "distances_Å": {"Hf–N": 1.968}, "bond_order": 1.16, "relaxed_force_constant_N_per_m": 381, "ligand's_intrinsic_charge_e": -0.21}], "angles_degrees": {"Cl–Hf–Cl": [109, 113], "Cl–Hf–N": [107]}, "centre's_charge_e": {"intrinsic": 1.28, "Bader": 2.43}, "dipole_moment_D": 3.2, "highest_filled_level_eV": -7.65, "orbital_gap_eV": 6.17, "zero_point_energy_kJ_per_mol": 297.7, "entropy_at_298_K_J_per_mol_K": 473, "strongest_harmonic_infrared_bands_[cm⁻¹,km/mol]": [[383, 160], [538, 76], [1095, 87], [1189, 44], [1426, 63]], "atoms_Å": "Hf 0.000 0.000 0.000; Cl -0.824 0.974 -1.938; Cl 0.350 1.527 1.728; Cl 1.956 -1.221 -0.347; C -1.118 -3.553 1.530; C -1.150 -2.068 1.851; C -2.189 -1.728 2.905; N -1.356 -1.275 0.639; H -0.347 -3.772 0.791; H -0.918 -4.142 2.427; H -2.082 -3.873 1.125; H -0.164 -1.791 2.251; H -2.008 -2.285 3.826; H -3.190 -1.986 2.547; H -2.172 -0.662 3.134; H -2.248 -1.471 0.202"}}, {"species": "propene", "name": "propene", "formula": "C3H6", "smiles": "C=CC", "spin": "singlet"}], "run_times": ["search over shapes, conformers and spins, with the learned potential OrbMol-v2, 3 runs (9 to 25 atoms): 18 to 241 s each on 4 vCPUs (AMD EPYC).", "PBE0-D3(BJ) relaxations and vibrations, in the DFT code (25 atoms): 403 s on 16 vCPUs (AMD EPYC).", "single points in four functionals, with PBE0's charges and bond orders, in the DFT code, 2 runs (25 atoms): 200 to 278 s each on 16 vCPUs (AMD EPYC).", "PBE0-D3(BJ) relaxations and vibrations, in the DFT code (16 atoms): 482 s on 8 vCPUs (AMD EPYC).", "single points in four functionals, with PBE0's charges and bond orders, in the DFT code (16 atoms): 158 s on 8 vCPUs (AMD EPYC).", "PBE0-D3(BJ) relaxations and vibrations, in the DFT code (9 atoms): 12 s on 4 vCPUs (AMD EPYC).", "single points in four functionals, with PBE0's charges and bond orders, in the DFT code (9 atoms): 27 s on 4 vCPUs (AMD EPYC).", "PBE0 single points without and with spin–orbit coupling, in the DFT code, 3 runs (16 to 25 atoms): 17 to 65 s each on 8 vCPUs (AMD EPYC).", "CCSD(T) in a triple-zeta basis, and MP2 in a quadruple-zeta one, in the DFT code, 2 runs (25 atoms): 52 to 60 s each on one H200.", "CCSD(T) in a triple-zeta basis, and MP2 in a quadruple-zeta one, in the DFT code (16 atoms): 358 s on 32 vCPUs (AMD EPYC).", "PBE0 single points without and with spin–orbit coupling, in the DFT code (9 atoms): 4 s on 4 vCPUs (AMD EPYC).", "CCSD(T) in a triple-zeta basis, and MP2 in a quadruple-zeta one, in the DFT code (9 atoms): 7 s on 8 vCPUs (AMD EPYC).", "search for the saddle point, with the learned potential OrbMol-v2 (25 atoms): 462 s on 4 vCPUs (AMD EPYC).", "PBE0-D3(BJ) saddle search and vibrations, in the DFT code (25 atoms): 1,377 s on 16 vCPUs (AMD EPYC)."]}